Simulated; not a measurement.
{"formula": "CsNH2SO3", "space_group": "P2_1/c", "property": "refractive index and optical absorption", "method": {"name": "r²SCAN by independent particles, moved to HSE06's gap, without excitons, local fields, phonons or spin–orbit coupling", "program": "dft", "known_error": "In our tests on 54 crystals with direct gaps over 1.2 eV, it missed the refractive index measured below the gap by 3% on average, while Abbe numbers were about a quarter too high, and absorption near the edge was often only half the measured."}, "notes": ["The onsets share the error of HSE06's gap. In our tests on 19 crystals other than halides to which it gave over 6 eV, HSE06 missed the measured gap, mostly an edge of absorption, by 0.65 eV on average, and was usually too narrow.", "The remaining notes are on the crystal's structure and ground state.", "The gap in r²SCAN is typically 20 to 30% too narrow, by our tests."], "caution": "The crystal's structure or ground state is in some doubt; see the notes after the results.", "values": {"refractive_index_at_long_wavelengths": 1.57, "electronic_permittivity": 2.46, "refractive_index_at_589_nm": 1.58, "refractive_index_at_589_nm_by_polarisation": {"at 48° from c": 1.57, "along b": 1.58, "at 22° from a": 1.59}, "birefringence_at_long_wavelengths": 0.021, "birefringence_at_589_nm": 0.021, "abbe_number": 75, "onset_of_direct_absorption_at_1_per_μm_eV": 8.09, "onset_above_band_gap_eV": 1.06, "onset_of_direct_absorption_at_10_per_μm_eV": 8.68, "direct_absorption_at_589_nm_per_μm": 0, "efficiency_of_an_ideal_solar_cell_0.5_μm_thick_by_direct_absorption_percent": 0.0}, "structure": {"cell": {"a": 8.231, "b": 7.61, "c": 8.431, "beta": 116.14}, "sites": [["Cs", "4e", 0.1846, 0.1449, 0.4433], ["N", "4e", 0.3573, 0.5325, 0.6443], ["H", "4e", 0.3663, 0.6084, 0.7481], ["H", "4e", 0.4841, 0.0104, 0.1693], ["S", "4e", 0.277, 0.6509, 0.4605], ["O", "4e", 0.105, 0.7209, 0.4431], ["O", "4e", 0.2581, 0.525, 0.3218], ["O", "4e", 0.4064, 0.7089, 0.9764]], "relaxed_in": "r²SCAN", "starting_structure": "a measured one from the Crystallography Open Database"}, "ground_state": {"method": "r²SCAN", "program": "dft", "energy_above_hull_meV_per_atom": 60, "magnetic_order": "none"}, "notes_on_the_results": {"notes": ["Every transition is moved up by 1.06 eV, which makes the least direct gap 7.05 eV, as in HSE06. That is also its band gap, to within 0.02 eV.", "The transition across r²SCAN's least direct gap, at Γ, is forbidden or nearly so: its Kane energy 2|p|²/m is under 0.01 eV. The first transition at that point whose mean Kane energy is 1 eV or more lies 1.62 eV higher.", "Direct absorption that is under 1 per μm, but can still matter in a thick piece, begins at the least direct gap of 7.05 eV.", "Some polarisation reaches 1 per μm at 8.00 eV, and at 8.29 eV all of them do, a spread of 0.30 eV. The first polarisation lies at 8° from c and the last at 40° from a, 84° apart.", "Up to 14 eV, the mean ε₂, smoothed, has a peak of 2.5 at 10.7 eV.", "The remaining notes are on the crystal's structure and ground state.", "Learned potentials relaxed some other structures of this formula and put them higher, and DFT didn't calculate them, so one may still be lower."]}, "run_times": {"this_property": ["HSE06 single point with band energies (32 atoms, 20 k-points, bands at 6 k-points): 53 s on 16 vCPUs (AMD EPYC).", "r²SCAN single point with independent-particle optics, 2 runs (32 atoms, 36 k-points): 15 s (1 k-point for the optics, 68 empty bands) and 2.9 min (107 empty bands) on 16 vCPUs (AMD EPYC).", "Together these used 65 vCPU-minutes."]}}